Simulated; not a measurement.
{"formula": "K2YNb5O15", "space_group": "Cmmm", "property": "infrared spectrum", "method": {"name": "r²SCAN, from the harmonic vibrations at Γ and the Born charges", "program": "dft", "known_error": "In our tests of r²SCAN on 200 measured infrared and Raman lines of 41 crystals, half of the frequencies were within 1.6% and nine in ten within 7%, soft ones worst, but no intensity was compared with a measurement."}, "notes": ["By symmetry, the optical modes are 9Ag + 9B1g + 4B2g + 5B3g, seen in Raman spectra alone; 9B1u + 13B2u + 13B3u, seen in infrared spectra alone; and 4Au, seen in neither.", "Only a few kinds of bond are examined in naming a mode's motion, so it may also stretch others.", "The lines are at their harmonic, transverse frequencies, and a negative one is imaginary. Stability away from Γ wasn't calculated. Intensities are areas, averaged over directions and for a mole of the formula as it's written. A relative one has the largest as 100, and is null where symmetry forbids the line. Brackets give the direction of the field that is absorbed. Only the main shares of the kinetic energy are given.", "The remaining notes are on the crystal's structure and ground state.", "The gap in r²SCAN is typically 20 to 30% too narrow, by our tests."], "caution": "Some of these results are doubtful; see the notes after them.", "structure": {"cell": {"a": 10.312, "b": 15.271, "c": 3.918}, "sites": [["K", "4i", 0, 0.2995, 0], ["Y", "2a", 0, 0, 0], ["Nb", "2c", 0.5, 0, 0.5], ["Nb", "8q", 0.1891, 0.1296, 0.5], ["O", "2b", 0.5, 0, 0], ["O", "4f", 0.25, 0.25, 0.5], ["O", "4h", 0.128, 0, 0.5], ["O", "4j", 0, 0.1617, 0.5], ["O", "8p", 0.1639, 0.1162, 0], ["O", "8q", 0.1346, 0.4073, 0.5]], "relaxed_in": "r²SCAN", "starting_structure": "a calculated one from the Materials Project"}, "values": {"infrared_active_lines": 35, "strongest_line_cm-1": null, "as_calculated_for_the_unstable_structure": {"strongest_line_cm-1": null, "its_intensity_km_per_mol": null, "total_intensity_km_per_mol": 58329, "highest_polar_longitudinal_frequency_cm-1": 923, "lines": [{"frequency_cm-1": -212, "symmetry": "B1u (∥ c)", "relative_intensity": 50, "raman_active": false, "kinetic_energy": "Nb 56%, O 44%", "motion": "stretches Nb–O"}, {"frequency_cm-1": -126, "symmetry": "B3u (∥ a)", "relative_intensity": 100, "raman_active": false, "kinetic_energy": "O 58%, Nb 40%", "motion": "stretches Nb–O"}, {"frequency_cm-1": -59, "symmetry": "B2u (∥ b)", "relative_intensity": 17, "raman_active": false, "kinetic_energy": "Nb 46%, Y 27%, O 26%"}, {"frequency_cm-1": -31, "symmetry": "B1u (∥ c)", "relative_intensity": 38, "raman_active": false, "kinetic_energy": "Nb 67%, O 31%"}, {"frequency_cm-1": 39, "symmetry": "B3g", "relative_intensity": null, "raman_active": true, "kinetic_energy": "Nb 99%"}, {"frequency_cm-1": 41, "symmetry": "Au", "relative_intensity": null, "raman_active": false, "kinetic_energy": "Nb 99%"}, {"frequency_cm-1": 47, "symmetry": "B2g", "relative_intensity": null, "raman_active": true, "kinetic_energy": "Nb 100%"}, {"frequency_cm-1": 82, "symmetry": "B3u (∥ a)", "relative_intensity": 0, "raman_active": false, "kinetic_energy": "K 79%"}, {"frequency_cm-1": 83, "symmetry": "B1g", "relative_intensity": null, "raman_active": true, "kinetic_energy": "K 96%"}, {"frequency_cm-1": 99, "symmetry": "B1u (∥ c)", "relative_intensity": 8, "raman_active": false, "kinetic_energy": "K 69%, O 23%"}, {"frequency_cm-1": 101, "symmetry": "B3u (∥ a)", "relative_intensity": 8, "raman_active": false, "kinetic_energy": "Nb 36%, Y 35%, O 23%"}, {"frequency_cm-1": 104, "symmetry": "B2u (∥ b)", "relative_intensity": 34, "raman_active": false, "kinetic_energy": "K 39%, O 36%"}, {"frequency_cm-1": 104, "symmetry": "B3g", "relative_intensity": null, "raman_active": true, "kinetic_energy": "K 100%"}, {"frequency_cm-1": 116, "symmetry": "Ag", "relative_intensity": null, "raman_active": true, "kinetic_energy": "K 95%"}, {"frequency_cm-1": 120, "symmetry": "B2u (∥ b)", "relative_intensity": 0, "raman_active": false, "kinetic_energy": "O 42%, K 29%, Nb 22%"}, {"frequency_cm-1": 131, "symmetry": "B1g", "relative_intensity": null, "raman_active": true, "kinetic_energy": "O 54%, Nb 45%"}, {"frequency_cm-1": 133, "symmetry": "B2u (∥ b)", "relative_intensity": 9, "raman_active": false, "kinetic_energy": "O 51%, Nb 19%, Y 17%"}, {"frequency_cm-1": 139, "symmetry": "B1u (∥ c)", "relative_intensity": 3, "raman_active": false, "kinetic_energy": "O 38%, Y 23%, K 19%"}, {"frequency_cm-1": 161, "symmetry": "B3u (∥ a)", "relative_intensity": 2, "raman_active": false, "kinetic_energy": "O 70%, Nb 18%"}, {"frequency_cm-1": 168, "symmetry": "B1u (∥ c)", "relative_intensity": 7, "raman_active": false, "kinetic_energy": "Y 55%, O 43%"}, {"frequency_cm-1": 184, "symmetry": "Ag", "relative_intensity": null, "raman_active": true, "kinetic_energy": "O 58%, Nb 39%"}, {"frequency_cm-1": 185, "symmetry": "Au", "relative_intensity": null, "raman_active": false, "kinetic_energy": "O 99%"}, {"frequency_cm-1": 191, "symmetry": "B3g", "relative_intensity": null, "raman_active": true, "kinetic_energy": "O 99%"}, {"frequency_cm-1": 192, "symmetry": "B1g", "relative_intensity": null, "raman_active": true, "kinetic_energy": "O 73%, Nb 26%"}, {"frequency_cm-1": 194, "symmetry": "B3u (∥ a)", "relative_intensity": 1, "raman_active": false, "kinetic_energy": "O 52%, Y 29%, Nb 19%"}, {"frequency_cm-1": 195, "symmetry": "B2u (∥ b)", "relative_intensity": 7, "raman_active": false, "kinetic_energy": "O 78%"}, {"frequency_cm-1": 214, "symmetry": "Au", "relative_intensity": null, "raman_active": false, "kinetic_energy": "O 100%"}, {"frequency_cm-1": 230, "symmetry": "B2u (∥ b)", "relative_intensity": 10, "raman_active": false, "kinetic_energy": "O 61%, Nb 27%"}, {"frequency_cm-1": 239, "symmetry": "B1g", "relative_intensity": null, "raman_active": true, "kinetic_energy": "Nb 69%, O 30%"}, {"frequency_cm-1": 245, "symmetry": "B3u (∥ a)", "relative_intensity": 0, "raman_active": false, "kinetic_energy": "O 87%"}, {"frequency_cm-1": 251, "symmetry": "B1u (∥ c)", "relative_intensity": 3, "raman_active": false, "kinetic_energy": "O 98%"}, {"frequency_cm-1": 253, "symmetry": "B2u (∥ b)", "relative_intensity": 8, "raman_active": false, "kinetic_energy": "O 73%, Nb 27%"}, {"frequency_cm-1": 255, "symmetry": "B2g", "relative_intensity": null, "raman_active": true, "kinetic_energy": "O 100%"}, {"frequency_cm-1": 266, "symmetry": "Ag", "relative_intensity": null, "raman_active": true, "kinetic_energy": "O 59%, Nb 41%"}, {"frequency_cm-1": 268, "symmetry": "B3u (∥ a)", "relative_intensity": 2, "raman_active": false, "kinetic_energy": "O 88%"}, {"frequency_cm-1": 272, "symmetry": "B2u (∥ b)", "relative_intensity": 8, "raman_active": false, "kinetic_energy": "O 66%, Nb 28%"}, {"frequency_cm-1": 299, "symmetry": "B3g", "relative_intensity": null, "raman_active": true, "kinetic_energy": "O 100%"}, {"frequency_cm-1": 305, "symmetry": "B1g", "relative_intensity": null, "raman_active": true, "kinetic_energy": "O 89%"}, {"frequency_cm-1": 308, "symmetry": "Ag", "relative_intensity": null, "raman_active": true, "kinetic_energy": "O 79%, Nb 21%"}, {"frequency_cm-1": 331, "symmetry": "B3u (∥ a)", "relative_intensity": 2, "raman_active": false, "kinetic_energy": "O 73%, Nb 23%"}, {"frequency_cm-1": 346, "symmetry": "B2u (∥ b)", "relative_intensity": 0, "raman_active": false, "kinetic_energy": "O 89%"}, {"frequency_cm-1": 348, "symmetry": "B2g", "relative_intensity": null, "raman_active": true, "kinetic_energy": "O 100%"}, {"frequency_cm-1": 360, "symmetry": "Ag", "relative_intensity": null, "raman_active": true, "kinetic_energy": "O 93%"}, {"frequency_cm-1": 370, "symmetry": "B1g", "relative_intensity": null, "raman_active": true, "kinetic_energy": "O 56%, Nb 43%"}, {"frequency_cm-1": 371, "symmetry": "B1u (∥ c)", "relative_intensity": 7, "raman_active": false, "kinetic_energy": "O 97%"}, {"frequency_cm-1": 378, "symmetry": "B3u (∥ a)", "relative_intensity": 8, "raman_active": false, "kinetic_energy": "Nb 67%, O 31%"}, {"frequency_cm-1": 404, "symmetry": "B3u (∥ a)", "relative_intensity": 0, "raman_active": false, "kinetic_energy": "O 90%"}, {"frequency_cm-1": 410, "symmetry": "Ag", "relative_intensity": null, "raman_active": true, "kinetic_energy": "O 54%, Nb 45%"}, {"frequency_cm-1": 446, "symmetry": "B1u (∥ c)", "relative_intensity": 9, "raman_active": false, "kinetic_energy": "O 100%", "motion": "stretches Nb–O"}, {"frequency_cm-1": 459, "symmetry": "Ag", "relative_intensity": null, "raman_active": true, "kinetic_energy": "O 81%, Nb 19%"}, {"frequency_cm-1": 479, "symmetry": "B2u (∥ b)", "relative_intensity": 12, "raman_active": false, "kinetic_energy": "O 69%, Nb 30%"}, {"frequency_cm-1": 497, "symmetry": "B3u (∥ a)", "relative_intensity": 40, "raman_active": false, "kinetic_energy": "O 99%", "motion": "stretches Nb–O"}, {"frequency_cm-1": 498, "symmetry": "B1g", "relative_intensity": null, "raman_active": true, "kinetic_energy": "O 99%", "motion": "stretches Nb–O"}, {"frequency_cm-1": 502, "symmetry": "Au", "relative_intensity": null, "raman_active": false, "kinetic_energy": "O 100%", "motion": "stretches Nb–O"}, {"frequency_cm-1": 521, "symmetry": "Ag", "relative_intensity": null, "raman_active": true, "kinetic_energy": "O 79%, Nb 21%"}, {"frequency_cm-1": 534, "symmetry": "B2u (∥ b)", "relative_intensity": 12, "raman_active": false, "kinetic_energy": "O 93%", "motion": "stretches Nb–O"}, {"frequency_cm-1": 537, "symmetry": "B3g", "relative_intensity": null, "raman_active": true, "kinetic_energy": "O 100%", "motion": "stretches Nb–O"}, {"frequency_cm-1": 554, "symmetry": "B2g", "relative_intensity": null, "raman_active": true, "kinetic_energy": "O 100%", "motion": "stretches Nb–O"}, {"frequency_cm-1": 559, "symmetry": "B3u (∥ a)", "relative_intensity": 2, "raman_active": false, "kinetic_energy": "O 97%", "motion": "stretches Nb–O"}, {"frequency_cm-1": 571, "symmetry": "B1g", "relative_intensity": null, "raman_active": true, "kinetic_energy": "O 100%", "motion": "stretches Nb–O"}, {"frequency_cm-1": 572, "symmetry": "B1u (∥ c)", "relative_intensity": 29, "raman_active": false, "kinetic_energy": "O 100%", "motion": "stretches Nb–O"}, {"frequency_cm-1": 603, "symmetry": "B2u (∥ b)", "relative_intensity": 16, "raman_active": false, "kinetic_energy": "O 91%", "motion": "stretches Nb–O"}, {"frequency_cm-1": 827, "symmetry": "B1g", "relative_intensity": null, "raman_active": true, "kinetic_energy": "O 98%", "motion": "stretches Nb–O"}, {"frequency_cm-1": 867, "symmetry": "B2u (∥ b)", "relative_intensity": 1, "raman_active": false, "kinetic_energy": "O 97%", "motion": "stretches Nb–O"}, {"frequency_cm-1": 878, "symmetry": "B3u (∥ a)", "relative_intensity": 5, "raman_active": false, "kinetic_energy": "O 97%", "motion": "stretches Nb–O"}, {"frequency_cm-1": 919, "symmetry": "Ag", "relative_intensity": null, "raman_active": true, "kinetic_energy": "O 95%", "motion": "stretches Nb–O"}]}}, "ground_state": {"method": "r²SCAN", "program": "dft", "energy_above_hull_meV_per_atom": 17, "magnetic_order": "none"}, "notes_on_the_results": {"notes": ["The mode at 126i cm⁻¹ would give the strongest line if its frequency were real. No line or strength counts as a value, since the structure is unstable.", "The Born charges, as means over directions and each element's atoms, are 1.24 for K, 3.84 for Y, 8.65 for Nb and −3.30 for O. A line's dipole needn't follow from the mean Born charges, since their principal values run from −7.90 to −1.19 for O.", "An imaginary frequency means that in r²SCAN the crystal would distort along that vibration. Moving the atoms along the vibration at 212i cm⁻¹ would lower the space group to Cmm2."]}, "run_times": {"this_property": ["r²SCAN DFPT Γ-point phonons, permittivity and Born charges with their ground state (23 atoms, 63 k-points, further k-points of its own for the field's response): 2.4 min on 16 vCPUs (Intel Xeon)."]}}